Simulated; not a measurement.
{"formula": "Mg2PtGa3", "space_group": "P6_3/mmc", "property": "relaxed structure and formation energy", "method": {"name": "r²SCAN", "program": "dft", "known_error": "On alloys and other crystals with few anions or none in our tests, it missed measured formation enthalpies by 0.05 eV per atom and volumes by 1.5% on average. Its competing phases and elements may have used any of our builds. Put on one zero, their energies agreed within 0.13 meV per atom in nine of ten, but about one magnetic run in fifty ended in another state."}, "notes": ["A learned potential took the relaxation's first steps, and DFT finished it. No distortion of lower symmetry was looked for, except any that an order of spins or orbitals brings, so the crystal may be unstable against one.", "The values with spin–orbit coupling rest on a further run, with no atom moved. All the others leave it out.", "The hull is built from a list of measured and predicted phases of these elements, in the same method. Most of those were relaxed by a learned potential and then loosely by DFT, which in a few left the potential's cell as it was.", "In our tests the cohesive energies of 22 transition metals missed by 0.4 eV per atom on average, and a compound carries its elements' errors in proportion.", "The states at the Fermi level are averaged over about 0.1 eV.", "The formation energy is relative to hcp Mg, fcc Pt and α-Ga.", "Our list of phases has no other structure of this formula, so none was compared."], "values": {"formation_energy_eV_per_atom": -0.474, "energy_above_hull_meV_per_atom": 17, "cohesive_energy_eV_per_atom": 3.41, "band_gap_eV": 0.0, "states_at_fermi_level_per_eV_per_atom": 0.21, "unenhanced_sommerfeld_coefficient_mJ_per_K2_per_mol_of_atoms": 0.49, "density_g_per_cm3": 7.53, "volume_Å3_per_atom": 16.65, "magnetic_order": "none", "formation_energy_with_spin_orbit_eV_per_atom": -0.467, "band_gap_with_spin_orbit_eV": 0.0, "states_at_fermi_level_with_spin_orbit_per_eV_per_atom": 0.21, "dimensions_of_bonding": 3, "is_polar": false, "nearest_neighbours_Å": {"Ga–Ga": 2.56, "Pt–Ga": 2.62, "Mg–Ga": 3.03}, "neighbours": {"Mg": "9 Ga (3 at 3.03 and 6 at 3.06 Å), 3 Pt at 3.06 Å and 4 Mg (3 at 3.19 and 1 at 3.20 Å)", "Pt": "6 Ga at 2.62 Å and 6 Mg at 3.06 Å [icosahedron]", "Ga": "4 Ga (2 at 2.56 and 2 at 2.66 Å), 2 Pt at 2.62 Å and 6 Mg (2 at 3.03 and 4 at 3.06 Å) [icosahedron]"}, "lowest_mixture_of_other_formulas": [{"formula": "MgPtGa2", "space_group": "Cmcm", "share_of_atoms": 0.381, "formation_energy_eV_per_atom": -0.637, "structure_is_from": "OQMD"}, {"formula": "Mg2Ga5", "space_group": "I4/mmm", "share_of_atoms": 0.333, "formation_energy_eV_per_atom": -0.137, "structure_is_from": "the Materials Project"}, {"formula": "Mg2PtGa", "space_group": "P6_3/mmc", "share_of_atoms": 0.286, "formation_energy_eV_per_atom": -0.709, "structure_is_from": "OQMD"}], "energy_above_that_mixture_meV_per_atom": 17}, "structure": {"cell": {"a": 5.214, "c": 8.487}, "sites": [["Mg", "4f", "1/3", "2/3", 0.0616], ["Pt", "2a", 0, 0, 0], ["Ga", "6h", 0.83, 0.66, 0.25]], "relaxed_in": "r²SCAN", "before_relaxation": {"source": "a calculated one from the Alexandria database", "space_group": "P6_3/mmc", "cell": {"a": 5.273, "c": 8.583}, "sites": [["Mg", "4f", "1/3", "2/3", 0.0629], ["Pt", "2a", 0, 0, 0], ["Ga", "6h", 0.8302, 0.6604, 0.25]]}}, "notes_on_the_results": {"notes": ["The relaxed crystal is itself among the listed phases, one from Alexandria.", "No moments survive from a start with parallel spins."]}, "run_times": {"relaxation_and_ground_state": ["The learned potential PET-MAD, first guess at the structure, which DFT may not use (12 atoms): 9 s on 4 vCPUs (Intel Xeon).", "r²SCAN single point, 4 runs (12 atoms): from 8 s (245 k-points, light settings) to 17 s (600 k-points) on 4 vCPUs (AMD EPYC), summing to 48 s.", "r²SCAN relaxation (12 atoms, 245 k-points, 6 steps): 7 s on 16 vCPUs (AMD EPYC).", "r²SCAN single point with band energies (12 atoms, 320 k-points, bands at 125 k-points): 12 s on 16 vCPUs (AMD EPYC).", "r²SCAN single point with density of states (12 atoms, 144 k-points, 1,152-point k-mesh for the density of states): 18 s on 4 vCPUs (AMD EPYC).", "r²SCAN+SOC single point with density of states (12 atoms, 144 k-points, 1,152-point k-mesh for the density of states): 21 s on 16 vCPUs (AMD EPYC).", "Together these used 16 vCPU-minutes."]}}